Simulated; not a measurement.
{"series": "Capture at the (0/-1) level of interstitial Ta, in several hosts", "what_changes": "the host", "about": "These values are gathered from the members' own records, and the series may have further members that aren't given here. A pair of members is compared in the methods that have both. The methods disagree on it if two put it in opposite orders, each by more than any stated margin, and it's otherwise too close to tell if one is within that margin. Signs are counted likewise. A percentage is null where the mean size is within the margin. Agreement between methods doesn't show that they're right.", "quantities": [{"quantity": "the level above the valence band, in eV", "methods_and_checks": ["DFT, in supercells of 120 to 224 sites, with the screened hybrid HSE06, r²SCAN with 1/ε∞ of exact exchange (DD-r²SCAN), the middle-range hybrid HISS and plain r²SCAN. Each has its own band edges and its own curves, along the line between the two charges' minima. A small v is a vacancy. HSE06's levels passed their lab check, missing 55 measured ones, mostly in Si, Ge and GaN, by 0.13 eV on average (10% of the gap), while HISS's and r²SCAN's failed it. HSE06's differences within a host missed by 0.14 eV, nearly their own mean size, its only three in oxides were about 0.4 eV too shallow, and no gate oxide or silicon nitride was checked."], "members": [{"member": "Ta_i in silicon", "HSE06": 0.98, "DD-r²SCAN": 0.94, "HISS": 1.27, "r²SCAN": 0.67}, {"member": "Ta_i in 4H-SiC", "HSE06": 2.75, "DD-r²SCAN": 2.95, "HISS": 3.21, "r²SCAN": 2.34}, {"member": "Ta_i in monoclinic HfO₂", "HSE06": 5.03, "DD-r²SCAN": 5.6, "HISS": 5.81, "r²SCAN": 4.22}, {"member": "Ta_i in β-Si₃N₄", "note": "-1 is never the stable charge. Its own record has further notes.", "HSE06": 5.22, "DD-r²SCAN": 5.96, "HISS": 6.0, "r²SCAN": 4.51}, {"member": "Ta_i in α-Al₂O₃", "note": "-1 is never the stable charge. Its own record has further notes.", "HSE06": 7.31, "DD-r²SCAN": 8.38, "HISS": 8.01, "r²SCAN": 6.56}], "agreement": {"margin": 0.03, "all methods": {"on_each_member's_sign": {"agree": 5, "disagree": 0}, "on_each_pair's_order": {"agree": 10, "disagree": 0}}, "DD-r²SCAN against HSE06": {"on_each_member's_sign": {"agree": 5, "disagree": 0}, "on_each_pair's_order": {"agree": 10, "disagree": 0}, "mean_difference": 0.508, "mean_absolute_difference_as_percent_of_the_mean_size": 12.3, "mean_absolute_difference_in_changes_between_members_as_percent_of_their_mean_size": 18.2}, "HISS against HSE06": {"on_each_member's_sign": {"agree": 5, "disagree": 0}, "on_each_pair's_order": {"agree": 10, "disagree": 0}, "mean_difference": 0.602, "mean_absolute_difference_as_percent_of_the_mean_size": 14.1, "mean_absolute_difference_in_changes_between_members_as_percent_of_their_mean_size": 8.6}, "r²SCAN against HSE06": {"on_each_member's_sign": {"agree": 5, "disagree": 0}, "on_each_pair's_order": {"agree": 10, "disagree": 0}, "mean_difference": -0.598, "mean_absolute_difference_as_percent_of_the_mean_size": 14.0, "mean_absolute_difference_in_changes_between_members_as_percent_of_their_mean_size": 8.9}}}, {"quantity": "the mean of the two charges' relaxation energies, in eV", "methods_and_checks": ["DFT, in supercells of 120 to 224 sites, with the screened hybrid HSE06, r²SCAN with 1/ε∞ of exact exchange (DD-r²SCAN), the middle-range hybrid HISS and plain r²SCAN. Each has its own band edges and its own curves, along the line between the two charges' minima. A small v is a vacancy. These missed their lab check: 20 in HSE06, mostly in GaN, were too large by 0.17 eV on average (53% of their mean), as an offset and not a factor, though changes within a host were good to 28%."], "members": [{"member": "Ta_i in silicon", "HSE06": 0.08, "DD-r²SCAN": 0.07, "HISS": 0.08, "r²SCAN": 0.06}, {"member": "Ta_i in 4H-SiC", "HSE06": 0.38, "DD-r²SCAN": 0.4, "HISS": 0.44, "r²SCAN": 0.35}, {"member": "Ta_i in monoclinic HfO₂", "HSE06": 0.62, "DD-r²SCAN": 0.63, "HISS": 0.65}, {"member": "Ta_i in β-Si₃N₄", "note": "-1 is never the stable charge. Its own record has further notes.", "HSE06": 0.47, "DD-r²SCAN": 0.49, "HISS": 0.48, "r²SCAN": 0.45}, {"member": "Ta_i in α-Al₂O₃", "note": "-1 is never the stable charge. Its own record has further notes. HSE06's, DD-r²SCAN's, HISS's and r²SCAN's rest on an extended curve.", "HSE06": 2.34, "DD-r²SCAN": 2.5, "HISS": 2.44, "r²SCAN": 2.26}]}, {"quantity": "the classical barrier to capturing an electron, in eV, where the level is in the gap and the curves give one under 2.5", "methods_and_checks": ["DFT, in supercells of 120 to 224 sites, with the screened hybrid HSE06, r²SCAN with 1/ε∞ of exact exchange (DD-r²SCAN), the middle-range hybrid HISS and plain r²SCAN. Each has its own band edges and its own curves, along the line between the two charges' minima. A small v is a vacancy. These missed their lab check: half of 16 in HSE06 were 0.12 to 2.3 eV where the measured activation energy is under 0.09, so a high one doesn't show that the real capture is slow."], "members": [{"member": "Ta_i in silicon", "HSE06": 0.03, "HISS": 0.02, "r²SCAN": 0.01}, {"member": "Ta_i in 4H-SiC", "HSE06": 0.0, "DD-r²SCAN": 0.02, "HISS": 0.0, "r²SCAN": 0.0}, {"member": "Ta_i in monoclinic HfO₂", "HSE06": 0.0, "DD-r²SCAN": 0.05, "HISS": 0.01, "r²SCAN": 0.02}, {"member": "Ta_i in β-Si₃N₄", "note": "-1 is never the stable charge. Its own record has further notes.", "HSE06": 0.01, "HISS": 0.01, "r²SCAN": 0.0}, {"member": "Ta_i in α-Al₂O₃", "note": "-1 is never the stable charge. Its own record has further notes. HSE06's, DD-r²SCAN's, HISS's and r²SCAN's rest on an extended curve."}]}]}